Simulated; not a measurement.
{"step": "Ru(acac)3* + O* → Ru(acac)2* + CH3C(O)2CHC(CH3)O*", "covered_by": "O*, 8 in the cell, or 5.0 a nm²", "abbreviations": {"acac": "acetylacetonate, C5H7O2"}, "face": "Ru(0001)", "about": "Part of a network of reactions for the thermal atomic layer deposition of Ru on itself. The slab was cut from the crystal at rev-vdW-DF2's lattice (a = 2.711, c = 4.276 Å), and is 6.4 Å thick, with its lowest 50% of atoms held. In rev-vdW-DF2's tests of this slab with Cl, CO and an adatom, a finer k-mesh than the energies' moved an energy of adsorption by up to 0.01 eV (0.5%), a wider cell (where the site was the same) by 0.01 eV (0.6%), and more held layers by 0.07 eV (3.3%), where the percentages are of those energies' mean size.", "method": "Plane-wave PAW DFT in our DFT code. rev-vdW-DF2 made the structures and vibrations, from starts that learned potentials proposed, and r²SCAN+rVV10, optB88-vdW and RPBE are single points on those structures. optB88-vdW is close kin to rev-vdW-DF2, so their agreement shows little. RPBE has no dispersion, so it binds large fragments too weakly, to the slab and to each other. A star marks what is adsorbed. Energies are electronic, with no zero-point energy unless they say so. PET-MAD ran with D3 dispersion. The slab is Ru100, with its lowest 50 atoms held, in a cell of 1.59 nm² by 27.5 Å, with a dipole correction. Its k-mesh is 2×2 shifted for structures and 3×3 shifted for energies, which are extrapolated from a Gaussian smearing of 0.2 eV. Each energy had a search for lower electronic states. rev-vdW-DF2's also tested for a magnet, and the other methods have spin only where it found one. In a bond or a structure the slab's atoms are marked (s) and the layer's (l), and z is from the slab's highest atom under the layer alone. Atoms count as bonded within 1.22 times the sum of their covalent radii plus 0.1 Å, and hollows of different stacking aren't told apart. Wavenumbers are with the slab held still, so by the reduced mass the stretch of a bond to one of its atoms is too low, by up to about half where that atom is much the lighter. The layer is held still too, so the stretch of a heavy atom's bond to one of its light atoms can be several times too low. The layer's copies are spectators, and whatever the equation names is added to them. Every structure has that same count, which stay whole on the slab but are arranged anew, and its energy is taken against the layer alone, as its own search arranged it, which needn't be the lowest way. What is added can squeeze the spectators into the rest of a small cell, which can cost more than on a wide face at this coverage. Only a metal atom that is added, bare or in a complex, may bond to spectators, and not if one of its ligands is their like. Any other bond to one counts as another species, and so as another step. Whether such a layer would form, or last at a process's temperature, isn't tested here. Each reactant and product is at its lowest found, in a cell of its own with the whole layer. But Ru(acac)3* was sought by landing the free molecule, so a lower form may lie behind a barrier. A path may pass through such a form, and the values still count from the given one.", "the_layer_alone_in_rev-vdW-DF2": {"copies_by_their_bonds": {"O to 3 Ru": 8}}, "search": "The learned potential PET-MAD began 64 scans, tried tops in 96 further arrangements of the spectators, and refined the lowest. Another search began from a low pose of Ru(acac)3* that DFT had relaxed. DFT tried only the lowest few paths, and a lower one may exist. Moves between sites, of the spectators too, are taken to be faster than the step.", "known_errors": ["Against 15 barriers of small molecules on Ru, Rh, Ir and NiAl, derived from measurements (three are those of functionals that match molecular beams, one of them RPBE), the mean absolute error was 0.41 eV (46% of the mean size) in rev-vdW-DF2, 0.50 (55%) in r²SCAN+rVV10, 0.35 (39%) in optB88-vdW and 0.16 (18%) in RPBE. On average rev-vdW-DF2 put the 7 from the gas 0.56 eV (77%) too low, the 5 splittings on the surface 0.29 eV (31%) too low and the 3 recombinations 0.28 eV (22%) too high. In rev-vdW-DF2, 29 differences between them of over 0.2 eV (0.87 on average) were 58% off, and 86% had the right sign. So rev-vdW-DF2 missed our pass mark (0.2 eV and 25%, with differences under 50% off and 85% right in sign). RPBE met it. Trends between faces are barely tested. No measured case had a halogen, a precursor or a large ligand, or was on Mo or a silicide.", "In all 26 whole reactions that were checked against tabulated enthalpies (of metal halides, carbonyls and RuO₄), all four methods put the way from the gaseous precursor to the film too far uphill, by a mean 1.6 to 1.9 eV a molecule (47% to 57% of the mean size). Their spread doesn't show this error, and how it's shared among the steps is unknown.", "That check is of clean faces. Among spectators only two values were checked, water's binding among O on Ru and CO's barrier to burning among O on Rh (with 0.44 of a layer, against the measured 0.5), and the mean absolute error was 0.18 eV (20% of the mean size) in rev-vdW-DF2, 0.33 (37%) in r²SCAN+rVV10, 0.18 (21%) in optB88-vdW and 0.27 (30%) in RPBE. These are too few for a pass.", "A lower arrangement may exist. A fragment that is no step's reactant has seldom had such a start.", "Of 161 random states and tops on covered faces, a search twice as long from another seed found one lower by over 0.1 eV for 29 (18%), by 1.12 eV at most, and only a higher one for 25. It found one for 1 of the 2 that had none.", "In 14 random cases with no spin in the narrower cells, VASP's r²SCAN+rVV10 gave the saddles' heights over their two ends within 0.008 eV of this program's on average (1.0% of their mean size), and 0.04 eV at worst."], "outcome": "The top is a saddle that was converged on DFT's forces, with a negative curvature along its mode. DFT relaxations from its two sides gave the structures before and after it. Those could stop at 0.05 eV/Å, so either may be a shelf and no true minimum. It's the highest point of a path of several stages, not all of which DFT followed.", "top_above_the_reactants_eV": {"covered": {"rev-vdW-DF2": 1.68, "r²SCAN+rVV10": 1.92, "optB88-vdW": 1.59, "RPBE": 1.93, "range": "0.34 eV, 19% of their mean size (0.33 eV without RPBE)"}, "clean": {"rev-vdW-DF2": 1.15, "r²SCAN+rVV10": 1.1, "optB88-vdW": 1.14, "RPBE": 1.48}}, "rates": {"about": "By transition-state theory, at kT/h over the highest in free energy of the top and the two sides, with no tunnelling, diffusion or count of equivalent paths. Where two fragments meet, a constant is per site, and is to be multiplied by both coverages. The adsorbate's atoms vibrate harmonically on a rigid slab, with imaginary modes and those under 50 cm⁻¹ raised to that, which understates the entropy of what is loosely bound. They leave out the layer's own vibrations and the entropy of its arrangements. The products apart have no energy here, so no rise to them is counted.", "°C": [200, 300, 400], "forward": {"rev-vdW-DF2_zero_point_change_to_the_top_eV": 0.02, "rev-vdW-DF2_prefactor_over_the_top_at_300_°C_per_s": "2.5e+12", "log10_rate_constant_per_s": {"rev-vdW-DF2": [-5.8, -2.6, -0.3], "r²SCAN+rVV10": [-8.4, -4.7, -2.1], "optB88-vdW": [-4.8, -1.8, 0.4], "RPBE": [-8.5, -4.8, -2.2], "range": [3.7, 3.0, 2.6], "range_without_RPBE": [3.6, 2.9, 2.5]}}}, "in_rev-vdW-DF2": {"apart": {"Ru(acac)3*": "H to 1 Ru (×2); C to 1 Ru (×5); O to 1 Ru (×3)", "O*": "O to 3 Ru"}, "along_the_path": {"before": {"eV_against_the_top_on_the_structures_mesh": -0.78, "parting_Ru1–O15_Å": 2.07, "forming_C6–O44_Å": 2.76, "bonded": "Ru to 3 Ru; C to 1 Ru (×4); O to 1 Ru (×3); O to 2 Ru; O to 3 Ru"}, "top": {"eV_against_the_top_on_the_structures_mesh": 0.0, "parting_Ru1–O15_Å": 2.06, "forming_C6–O44_Å": 1.76, "bonded": "Ru to 3 Ru; O to 1 Ru (×5); C to 1 Ru (×4); O to 3 Ru"}, "after": {"eV_against_the_top_on_the_structures_mesh": -0.82, "parting_Ru1–O15_Å": 2.06, "forming_C6–O44_Å": 1.4, "bonded": "Ru to 3 Ru; O to 1 Ru (×6); C to 1 Ru (×4)"}}, "at_the_top": {"bonds_to_the_slab_Å": {"Ru1–Ru(s)": [2.58, 2.73, 3.07], "O7–Ru(s)": [2.1], "C8–Ru(s)": [2.17], "O15–Ru(s)": [2.2], "O21–Ru(s)": [2.38], "C34–Ru(s)": [2.16], "O35–Ru(s)": [2.13], "C36–Ru(s)": [2.29], "C38–Ru(s)": [2.39], "O43–Ru(s)": [2.23], "O44–Ru(s)": [1.96, 2.18, 2.25]}, "own_bonds_Å": {"C2–C6": 1.51, "C6–O7": 1.31, "C6–C8": 1.57, "C8–C10": 1.49, "C10–C11": 1.49, "Ru1–O15": 2.06, "C10–O15": 1.28, "C16–C20": 1.49, "Ru1–O21": 2.04, "C20–O21": 1.3, "C20–C22": 1.41, "C22–C24": 1.4, "C24–C25": 1.51, "Ru1–O29": 2.04, "C24–O29": 1.29, "C30–C34": 1.51, "Ru1–O35": 2.03, "C34–O35": 1.43, "C34–C36": 1.48, "C36–C38": 1.43, "C38–C39": 1.51, "Ru1–O43": 2.06, "C38–O43": 1.37, "C6–O44": 1.76}, "bader_charge_e": -1.69, "bader_charges_e": {"Ru1": 1.15, "C2": 0.03, "C6": 0.88, "O7": -1.08, "C8": -0.17, "C10": 0.75, "C11": 0.01, "O15": -1.1, "C16": 0.01, "C20": 0.7, "O21": -1.09, "C22": -0.04, "C24": 0.73, "C25": 0.02, "O29": -1.08, "C30": 0.03, "C34": 0.33, "O35": -0.96, "C36": -0.12, "C38": 0.48, "C39": 0.04, "O43": -1.03, "O44": -0.85}, "work_function_eV": {"the_layer_alone": 5.69, "with_it": 3.9}, "wavenumbers_cm-1": "321i 43 64 70 76 81 91 100 110 123 127 162 166 173 187 188 192 198 199 201 211 227 228 237 238 242 244 267 270 272 283 284 299 304 317 348 362 403 407 413 425 429 446 452 490 496 527 534 545 571 587 605 622 638 648 666 671 754 780 783 825 848 880 894 917 925 940 951 967 994 994 998 1005 1006 1010 1010 1011 1013 1053 1099 1121 1144 1177 1195 1204 1253 1272 1304 1329 1331 1341 1343 1348 1354 1360 1367 1403 1404 1410 1412 1414 1416 1417 1423 1424 1426 1434 1437 1441 1495 1514 2863 2908 2910 2921 2933 2948 2951 2996 2997 3004 3007 3018 3024 3028 3032 3038 3047 3048 3052 3070 3107", "to_the_nearest_spectators_Å": ["H18–O(l) 2.49", "H18–O(l) 2.50", "C39–O(l) 2.83"], "structure_Å": "Ru1 0.00 0.00 2.14; C2 -2.78 4.94 3.75; H3 -2.21 4.50 4.58; H4 -3.86 4.82 3.95; H5 -2.54 6.01 3.69; C6 -2.39 4.29 2.45; O7 -1.16 4.49 2.06; C8 -3.02 2.91 2.05; H9 -4.07 2.93 2.40; C10 -2.34 1.80 2.76; C11 -2.12 1.79 4.24; H12 -2.92 2.32 4.76; H13 -1.16 2.27 4.46; H14 -2.06 0.75 4.60; O15 -1.91 0.78 2.12; C16 -0.35 -4.15 3.35; H17 0.32 -4.61 2.61; H18 -1.38 -4.34 3.02; H19 -0.18 -4.62 4.32; C20 -0.09 -2.68 3.41; O21 -0.34 -2.00 2.33; C22 0.36 -2.11 4.61; H23 0.51 -2.82 5.43; C24 0.66 -0.78 4.91; C25 1.17 -0.41 6.27; H26 1.10 -1.24 6.98; H27 0.60 0.45 6.67; H28 2.22 -0.09 6.20; O29 0.55 0.22 4.10; C30 3.96 -0.36 2.99; H31 4.10 -1.43 2.79; H32 3.49 -0.24 3.98; H33 4.95 0.12 3.00; C34 3.08 0.26 1.92; O35 1.91 -0.53 1.71; C36 2.83 1.71 2.07; H37 3.70 2.22 2.51; C38 1.64 2.48 2.20; C39 1.69 3.67 3.13; H40 0.91 4.40 2.90; H41 2.67 4.16 3.11; H42 1.50 3.27 4.14; O43 0.37 2.02 2.01; O44 -3.19 5.37 1.30; Ru(s) -1.67 0.23 0.00; Ru(s) -0.29 -2.13 -0.05; Ru(s) 1.15 0.13 -0.16; Ru(s) -1.52 4.82 0.02; Ru(s) -3.03 2.57 -0.10; Ru(s) 3.78 0.23 -0.11; Ru(s) 2.49 2.55 -0.03; Ru(s) -0.19 2.55 -0.09; Ru(s) -4.38 4.86 -0.16; Ru(s) -2.97 7.23 0.05; O(l) -2.88 -3.57 1.18; O(l) -1.60 -6.08 1.24; O(l) 2.38 5.62 1.19"}}, "notes": ["Some of the clean face's values are from a cell of another width."], "doubts": ["Some of these results are doubtful; see the notes after them."], "notes_on_the_results": {"doubts": ["Past the top the new bond has formed, but the products are still joined. DFT didn't follow the rest of the way, so the barrier may be too low.", "On the clean face, past the top the new bond has formed, but the products are still joined. DFT didn't follow the rest of the way, so the barrier may be too low."]}, "run_times": ["a search for a fragment's layers with the learned potential PET-MAD (137 atoms): 3,325 s on 16 vCPUs (AMD EPYC).", "anneals by molecular dynamics, and relaxations with a learned potential, and not DFT (108 atoms): 91 s on one shared H100.", "relaxations with a learned potential, and not DFT (108 atoms): 1 s on one shared H100.", "rev-vdW-DF2 relaxation of a slab in our DFT code, 4 runs (108 atoms): 76 to 169 s each on 16 vCPUs (AMD EPYC).", "rev-vdW-DF2 single point on a slab in our DFT code, with a search for lower electronic states, 3 runs (108 atoms): 48 to 780 s each on 16 vCPUs (AMD EPYC).", "a search for a fragment's poses with the learned potential PET-MAD (143 atoms): 813 s on 16 vCPUs (AMD EPYC).", "a search for a step's saddles with the learned potential PET-MAD, 3 runs (144 to 152 atoms): 6,162 to 8,021 s each on 16 vCPUs (AMD EPYC).", "a search for a fragment's poses among spectators with the learned potential PET-MAD (151 atoms): 675 s on 16 vCPUs (AMD EPYC).", "rev-vdW-DF2 search for a saddle and its ends in our DFT code, with the learned potential PET-MAD choosing the steps (152 atoms): 3,196 s on 16 vCPUs (Intel Xeon).", "r²SCAN+rVV10 single point on a slab in our DFT code, with a search for lower electronic states, 2 runs (108 to 152 atoms): 284 to 844 s each on 16 vCPUs (AMD EPYC).", "optB88-vdW single point on a slab in our DFT code, with a search for lower electronic states, 2 runs (108 to 152 atoms): 93 to 202 s each on 16 vCPUs (AMD EPYC).", "RPBE single point on a slab in our DFT code, with a search for lower electronic states, 2 runs (108 to 152 atoms): 75 to 175 s each on 16 vCPUs (AMD EPYC).", "a run of our DFT code that needed more memory (152 atoms): 1,553 s on 16 vCPUs (Intel Xeon).", "rev-vdW-DF2 single point on a slab in our DFT code, with a search for lower electronic states (152 atoms): 1,640 s on 32 vCPUs (Intel Xeon).", "rev-vdW-DF2 force constants of an adsorbate by finite differences in our DFT code, 8 runs (152 atoms): 1,140 to 7,133 s each on 16 vCPUs (AMD EPYC, Intel Xeon)."]}